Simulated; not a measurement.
{"formula": "PaF4", "space_group": "P-42_1c", "property": "effective masses", "method": {"name": "r²SCAN without spin–orbit coupling or phonons, as the bare bands' conductivity masses, averaged over each edge's carriers at 300 K", "program": "The DFT code and BoltzTraP2 26.3.1"}, "notes": ["A carrier's mass is the harmonic mean over directions.", "The distance to the next band is the least at one k-point, among the states within 0.1 eV of the edge.", "A density-of-states mass is that of one band with both spins which would hold as many carriers.", "The moments are held in their order, which a real crystal may have lost at 300 K. Another order, even of nearly the same energy, can halve or double a heavy mass.", "In reality an actinide's 5f bands are much changed by spin–orbit coupling and by correlation, which are left out, so the figures for any edge that is made of them are only a rough guide.", "Coordinates of k are in the reciprocal axes of the conventional cell.", "The remaining notes are on the crystal's structure and ground state.", "Few compounds of Pa have been made, so a missing competing phase is likelier than usual.", "A partly filled 5f shell has several states in r²SCAN, and a calculation can end in one that is up to 0.1 eV per atom above the lowest, with another gap and another ranking of the magnetic orders.", "r²SCAN puts the filled 5f levels of protactinium too high and the empty ones too low, so the real gap may be much wider than r²SCAN's, as it was by 1.5 to 2 eV in our tests of three dioxides.", "With spin–orbit coupling a gap in r²SCAN is usually too narrow, so it needn't be nearer the real one than the gap without.", "r²SCAN can choose the wrong magnetic order, or give one to a crystal that really has none."], "caution": "Some of these results are doubtful; see the notes after them.", "structure": {"cell": {"a": 5.101, "c": 5.301}, "sites": [["Pa", "2a", 0, 0, 0], ["F", "8e", 0.17, 0.2568, 0.3289]], "relaxed_in": "r²SCAN", "starting_structure": "a calculated one from the Open Quantum Materials Database"}, "values": {"electron_mass_mₑ": 14, "electron_masses_by_direction_mₑ": {"in the ab plane": 24, "along c": 7.3}, "electron_density_of_states_mass_mₑ": 14, "effective_density_of_conduction_states_at_300_K_per_cm3": 1.3e+21, "conduction_bottom_at": "near k = (0.3, 0, 0)", "distance_to_the_next_conduction_band_of_its_spin_eV": 0.0, "distance_to_the_conduction_bottom_of_the_other_spin_eV": 0.66, "hole_mass_mₑ": 4.9, "hole_masses_by_direction_mₑ": {"in the ab plane": 6.3, "along c": 3.4}, "hole_density_of_states_mass_mₑ": 2.8, "effective_density_of_valence_states_at_300_K_per_cm3": 1.2e+20, "valence_top_at": "Γ", "distance_to_the_next_valence_band_of_its_spin_eV": 0.25, "distance_to_the_valence_top_of_the_other_spin_eV": "over 3"}, "ground_state": {"method": "r²SCAN", "program": "dft", "energy_above_hull_meV_per_atom": 7, "magnetic_order": "ferromagnetic", "kind_of_order_is_decided_in_this_method": false}, "notes_on_the_results": {"notes": ["Holes, whose edge lies at Γ: 6.30 mₑ in the ab plane and 3.35 along c, with a harmonic mean of 4.87. Their density-of-states mass, that of one band with both spins which would hold as many carriers as all their valleys do, is 2.83 mₑ. At the edge's own wavevector, the next band of its spin lies 0.45 eV lower. Among the states within 0.1 eV of the edge, that vertical distance falls to about 0.25 eV. The other spin's edge lies about 5.44 eV lower.", "The gap of these bands, 0.57 eV, is well under HSE06's, 2.89, so their edges may be other states than the real ones, or have other shapes.", "The remaining notes are on the crystal's structure and ground state.", "The crystal lies 7 meV per atom above another structure of this formula, one built by analogy with a form of ZrF₄, in space group P2_1/c.", "The ground state's moments on protactinium are the spins alone, without the orbital moments that spin–orbit coupling brings. The real moments on protactinium, and their order, may be quite different, or they may vanish.", "The magnetic order is undecided, since the lowest states are too close to rank with confidence.", "The gap depends on the order: in r²SCAN and on the same k-points, another state, with opposed spins and no net moment, has a gap that is 0.21 eV wider."], "on_the_method": {"known_error": "We have no test on magnets or on bands as narrow as its electrons' and holes', whose masses depend strongly on the functional, and whose real carriers often hop as small polarons."}}, "run_times": {"this_property": ["r²SCAN single point with band energies, 4 runs (10 atoms, 288 k-points, spin-polarised): from 19 s (bands at 48 k-points) to 38 s (bands at 320 k-points) on 16 vCPUs (Intel Xeon), summing to 1.9 min.", "r²SCAN single point with band energies, 2 runs (10 atoms, 288 k-points, spin-polarised): 30 s (bands at 1 k-point) and 32 s (bands at 14 k-points) on 4 vCPUs (Intel Xeon).", "BoltzTraP2, band interpolation and Boltzmann transport (10 atoms, 8 bands, 179 irreducible k-points): 6 s on 4 vCPUs (AMD EPYC).", "Together these used 35 vCPU-minutes."]}}